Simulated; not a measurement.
{"property": "charge levels of a point defect", "host": "β-Si₃N₄", "formula": "Si3N4", "space_group": "P6_3/m", "defect": "a vacancy of Si", "symbol": "v_Si", "method": "The defects' values and the gaps are calculated by DFT, and not measured. The main ones are the hybrid HSE06's, with PBE0's and r²SCAN's beside them where those were obtained. The program is the DFT code, a plane-wave PAW code, at 420 eV, with one mean-value k-point in each supercell. In every functional the cell is held at r²SCAN's lattice, and the host's sites and the distances between them are r²SCAN's. At each charge r²SCAN relaxed many starts in the small cell (sites, bonds made or broken, spins and random moves), and the best of those in the main cell. HSE06 then relaxed the best few at the charges that might be stable, with further starts where a carrier might settle on one atom. PBE0, whose gap is wider, relaxed HSE06's lowest states again. Charged cells have Kumagai and Oba's correction (Phys. Rev. B 89, 195205), by our own code, with the static permittivity. Band edges are the perfect crystal's in the same functional, a hybrid's from a coarse mesh plus r²SCAN's change to a fine one, and they aren't shifted to the measured gap. As a check of the size, r²SCAN's lowest structures were relaxed again in the large cell. There is no spin–orbit coupling, dispersion term or vibrational energy. Each run's spin is collinear and fixed. Open shells with no net spin were tried only on dangling bonds in a covalent crystal, or where some moments had turned over by themselves. Holes on separate anions were mostly tried only with parallel spins, so their net spin is undecided.", "known_error": "Against 60 measured levels of pairs, most of them in Si and none a deep one in an oxide, this method's HSE06 missed by 0.09 eV on average and by at most 0.42, so close levels or spins may be in the wrong order, and 14 of the 60 came out metastable or at or beyond a band's edge. Against 18 measured binding energies HSE06 missed by 0.21 eV on average and by at most 0.74, nearly always binding too strongly. Other functionals' values weren't checked against measurements. Levels in wide-gap oxides and nitrides are probably less sure, since they move with the share of exact exchange. The large cell moved about 95% of r²SCAN's levels and bindings by 0.09 eV or less, though it tends to move a layered host's further. Searching 61 defects again, with three times the random moves, found a lower state in HSE06 for 5 of them, by 0.2 to 0.5 eV, and at 7 of 183 stable charges.", "definitions": "Each charge has the lowest sites, shape and spin that were found for it, so a level may join states on unlike sites. Levels are thermodynamic. Stable charges, structures and unlabelled values are HSE06's. A level at or just beyond an edge is of a localised state, and may lie inside the real gap, above all where HSE06's is too narrow. Another functional's values are for the same charges, from its own valence band, and may lie outside its own gap. They're left out where no such state was obtained in it, or its lowest isn't counted. A state isn't counted if a carrier has over 30% of its weight spread on the far half of the atoms, so shallow, hydrogen-like levels are missing, and such a donor or acceptor shows as charged across the gap. Nor is one in which the host breaks down at an extreme charge, by joining its anions with more holes than the parts bring or by further atoms leaving their sites, though most that have a milder charge's shape do count, as do most pairs with v_O at +2. Such states weren't searched in full. A state's energy is its cell's less the perfect cell's, with its electrons exchanged at the valence band's top and no reservoir for its atoms. Its nearest atoms are in Å from its middle. An atom's moment is the spin in its share of the cell, which can be a neighbour's dangling bond's. A small v is a vacancy.", "notes_with_values_in_HSE06_unless_they_name_another_method": ["Some of these results are doubtful; see the notes after them."], "band_gap_eV": {"HSE06": 5.78, "PBE0": 6.54, "r2SCAN": 4.99}, "stable_charges_in_HSE06": [0, -1, -2, -3, -4], "charge_transition_levels": [{"transition": "(0/-1)", "above_valence_band_eV": {"HSE06": 1.21, "PBE0": 1.6, "r2SCAN": 0.64, "r2SCAN_in_the_large_cell": 0.64}, "below_conduction_band_in_HSE06_eV": 4.56}, {"transition": "(-1/-2)", "above_valence_band_eV": {"HSE06": 1.69, "PBE0": 2.08, "r2SCAN": 1.14, "r2SCAN_in_the_large_cell": 1.18}, "below_conduction_band_in_HSE06_eV": 4.08}, {"transition": "(-2/-3)", "above_valence_band_eV": {"HSE06": 3.06, "PBE0": 3.43, "r2SCAN": 2.12, "r2SCAN_in_the_large_cell": 2.25}, "below_conduction_band_in_HSE06_eV": 2.72}, {"transition": "(-3/-4)", "above_valence_band_eV": {"HSE06": 3.39, "PBE0": 3.77, "r2SCAN": 2.85, "r2SCAN_in_the_large_cell": 2.91}, "below_conduction_band_in_HSE06_eV": 2.39}], "states": [{"method": "HSE06", "charge": 0, "stable_for_fermi_levels_eV": [0.0, 1.21], "net_spin_μB": 2, "structure": "One N lies between the sites, with 1 N at 1.50 Å and 2 Si at 1.73 to 1.77 Å. A 4-fold site of Si is empty, 2.75 Å from the N. A 3-fold site of N is empty, 1.05 Å from the N. The two empty sites are 1.73 Å apart. Of the host's other atoms, these have drawn together: Si–N from 3.11 to 1.79 Å. Of the host's other atoms, these have drawn apart: Si–N from 1.73 to 2.59 Å. Its largest moments, in μB, are 0.81 on N and 0.81 on N.", "energy_eV": {"HSE06": 647.942}, "of_which_Kumagai_Oba_correction_eV": 0, "nearest_atoms": ["N 0.88 -0.90 0.00", "N 1.67 -2.18 0.00", "Si -0.79 -1.35 0.00", "Si 1.96 0.49 0.00", "N -2.30 -0.40 0.00", "N -1.15 1.98 -1.56", "N -1.17 1.98 1.58"], "next_state_found": {"method": "HSE06", "higher_by_eV": {"HSE06": 0.76}, "net_spin_μB": 4, "structure": "A 4-fold site of Si is empty. Its largest moments, in μB, are 0.83 on N, 0.83 on N, 0.83 on N and 0.80 on N."}}, {"method": "HSE06", "charge": -1, "stable_for_fermi_levels_eV": [1.21, 1.69], "net_spin_μB": 1, "structure": "One N lies between the sites, with 1 N at 1.50 Å and 2 Si at 1.73 to 1.77 Å. A 4-fold site of Si is empty, 2.75 Å from the N. A 3-fold site of N is empty, 1.04 Å from the N. The two empty sites are 1.73 Å apart. Of the host's other atoms, these have drawn together: Si–N from 3.11 to 1.78 Å. Of the host's other atoms, these have drawn apart: Si–N from 1.73 to 2.59 Å. Its largest moments, in μB, are 0.79 on N.", "energy_eV": {"HSE06": 649.154}, "of_which_Kumagai_Oba_correction_eV": 0.334, "nearest_atoms": ["N 0.88 -0.91 0.00", "N 1.67 -2.17 0.00", "Si -0.79 -1.35 -0.01", "Si 1.95 0.50 0.00", "N -2.30 -0.41 0.01", "N -1.08 1.99 -1.53", "N -1.31 2.03 1.64"], "next_state_found": {"method": "HSE06", "higher_by_eV": {"HSE06": 0.79}, "net_spin_μB": 3, "structure": "A 4-fold site of Si is empty. Its largest moments, in μB, are 0.81 on N, 0.81 on N, 0.78 on N and 0.12 on N."}}, {"method": "HSE06", "charge": -2, "stable_for_fermi_levels_eV": [1.69, 3.06], "net_spin_μB": 0, "structure": "One N lies between the sites, with 1 N at 1.50 Å and 2 Si at 1.72 to 1.77 Å. A 4-fold site of Si is empty, 2.74 Å from the N. A 3-fold site of N is empty, 1.04 Å from the N. The two empty sites are 1.73 Å apart. Of the host's other atoms, these have drawn together: Si–N from 3.11 to 1.78 Å. Of the host's other atoms, these have drawn apart: Si–N from 1.73 to 2.60 Å.", "energy_eV": {"HSE06": 650.846}, "of_which_Kumagai_Oba_correction_eV": 1.063, "nearest_atoms": ["N 0.87 -0.90 0.00", "N 1.67 -2.17 0.00", "Si -0.79 -1.34 0.00", "Si 1.94 0.51 0.00", "N -2.31 -0.41 0.00", "N -1.06 1.98 -1.56", "N -1.06 1.98 1.57"], "next_state_found": {"method": "HSE06", "higher_by_eV": {"HSE06": 0.93}, "net_spin_μB": 2, "structure": "A 4-fold site of Si is empty. Its largest moments, in μB, are 0.78 on N and 0.76 on N."}}, {"method": "HSE06", "charge": -3, "stable_for_fermi_levels_eV": [3.06, 3.39], "net_spin_μB": 1, "structure": "One Si lies between the sites, with 4 N at 1.65 to 1.78 Å. A 4-fold site of Si is empty, 1.05 Å from the Si. A 4-fold site of Si is empty, 2.21 Å from the Si. The two empty sites are 3.00 Å apart. Its largest moments, in μB, are 0.73 on N and 0.14 on N.", "energy_eV": {"HSE06": 653.904}, "of_which_Kumagai_Oba_correction_eV": 2.194, "nearest_atoms": ["Si -0.20 -0.54 0.00", "N 1.05 0.53 0.00", "N 2.30 -1.79 0.00", "N -0.28 -1.51 1.47", "N -0.28 -1.51 -1.47", "N -1.77 0.29 0.00", "N -0.42 2.67 -1.58", "N -0.42 2.67 1.58"], "next_state_found": {"method": "HSE06", "higher_by_eV": {"HSE06": 0.26}, "net_spin_μB": 1, "structure": "A 4-fold site of Si is empty. Its largest moments, in μB, are 0.77 on N."}}, {"method": "HSE06", "charge": -4, "stable_for_fermi_levels_eV": [3.39, 5.78], "net_spin_μB": 0, "structure": "One Si lies between the sites, with 4 N at 1.58 to 1.81 Å. A 4-fold site of Si is empty, 2.13 Å from the Si. A 4-fold site of Si is empty, 1.07 Å from the Si. The two empty sites are 3.00 Å apart.", "energy_eV": {"HSE06": 657.29}, "of_which_Kumagai_Oba_correction_eV": 3.783, "nearest_atoms": ["Si 0.51 0.09 0.00", "N -1.00 0.55 0.00", "N 1.46 0.51 1.46", "N 1.46 0.51 -1.47", "N 0.68 -1.71 0.00", "N 0.54 2.98 0.00", "N -2.08 -1.75 1.61", "N -2.08 -1.75 -1.61"], "next_state_found": {"method": "HSE06", "higher_by_eV": {"HSE06": 0.06}, "net_spin_μB": 0, "structure": "A 4-fold site of Si is empty."}}, {"method": "HSE06", "charge": -5, "stable_for_fermi_levels_eV": null, "net_spin_μB": 1, "structure": "A 4-fold site of Si is empty. Its largest moments, in μB, are 0.25 on Si and 0.24 on Si.", "energy_eV": {"HSE06": 664.496}, "of_which_Kumagai_Oba_correction_eV": 5.669}], "search": {"charges_tried": [-6, -5, -4, -3, -2, -1, 0, 1, 2], "r2SCAN_relaxations_in_the_small_cell": 614, "r2SCAN_relaxations_in_the_main_cell": 45, "HSE06_relaxations": 27}, "host_crystal": {"lattice": "relaxed in r²SCAN", "primitive_cell_Å": ["0.0000 0.0000 -2.9056", "3.8027 -6.5865 0.0000", "-7.6055 0.0000 0.0000"], "atoms_Å": ["Si -4.0126 -3.9121 -2.1792", "Si 0.2099 -2.6744 -0.7264", "Si 1.3817 -5.4311 -0.7264", "Si -5.1844 -1.1554 -2.1792", "Si -2.2112 -1.5190 -2.1792", "Si -1.5916 -5.0676 -0.7264", "N -3.8027 -2.1955 -2.1792", "N 0.0000 -4.3910 -0.7264", "N -2.4278 -4.6168 -2.1792", "N -1.3750 -1.9697 -0.7264", "N -4.8211 -4.4109 -0.7264", "N 1.0184 -2.1756 -2.1792", "N 1.4094 -6.3806 -2.1792", "N -5.2121 -0.2059 -0.7264"], "static_permittivity_in_r2SCAN_xx_yy_zz": [7.7, 7.7, 7.7], "supercells": {"small": {"atoms": 84, "nearest_image_Å": 9.6}, "main": {"atoms": 168, "nearest_image_Å": 13.2, "matrix": [[0, 2, 1], [0, 1, -1], [-4, -1, 0]], "k_point": [0.105, -0.188, -0.292]}, "large": {"atoms": 336, "nearest_image_Å": 16.3}}}, "notes_on_the_results": {"notes_with_values_in_HSE06_unless_they_name_another_method": ["v_Si(-4) has a charge correction of 3.8 eV, so its energy is less sure.", "In r²SCAN, at some Fermi levels, the atoms of v_Si are lower as another defect of charge +2, which isn't counted. There: One N lies 0.34 Å from a 4-fold site of Si, with 2 N at 1.38 Å. A 3-fold site of N is empty, 1.83 Å from the N.", "v_Si(+1) has a state in which atoms of the host have joined or left their sites to take the further holes, which isn't counted. It would lie under the less positive charges for a Fermi level below 1.04 eV.", "v_Si(+2) has a state in which atoms of the host have joined or left their sites to take the further holes, which isn't counted. It would lie under the less positive charges for a Fermi level below 1.16 eV."]}, "run_times": ["search of many r²SCAN relaxations, four at a time, in the small cell, 9 runs (83 atoms): 323 to 1,887 s each on 16 vCPUs (AMD EPYC).", "r²SCAN relaxation, in the main cell, 46 runs: 35 to 196 s each on 8 vCPUs (AMD EPYC).", "HSE06 band edges, in the primitive cell (14 atoms): 13 s on 32 vCPUs (AMD EPYC).", "r²SCAN band edges, in the primitive cell, 2 runs (14 atoms): 4 to 16 s each on 32 vCPUs (AMD EPYC).", "HSE06 relaxation, in the main cell, 28 runs: 5 to 26 s each on one H100.", "r²SCAN relaxation, in the large cell: 35 s on 32 vCPUs (AMD EPYC).", "r²SCAN relaxation, in the large cell, 5 runs: 5 to 8 s each on one H100.", "PBE0 relaxation, in the main cell, 6 runs: 5 to 9 s each on one H100.", "PBE0 band edges, in the primitive cell (14 atoms): 11 s on 32 vCPUs (AMD EPYC)."]}